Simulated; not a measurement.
{"formula": "Bi2OS2", "space_group": "P4/nmm", "property": "a calculation that gave no result", "of": {"calculation": "a search for hops corrected by DFT", "settings": {"ion": "Bi", "by": "interstitial", "directions": 1}}, "method": {"name": "a search for hops corrected by DFT, for the crystal as relaxed in r²SCAN+rVV10", "program": "UPET 0.3.1, and the DFT code"}, "notes": ["The remaining notes are on the crystal's structure and ground state.", "The ground state's two gaps alone don't show whether spin–orbit coupling has inverted the bands.", "Without spin–orbit coupling, the gap in r²SCAN+rVV10 of a compound of Pb, Bi or Po can be far wider than the real one, as it is in PbTe and Bi₂Te₃.", "With spin–orbit coupling a gap in r²SCAN+rVV10 is usually too narrow, unless the bands are inverted, so it needn't be nearer the real one than the gap without."], "structure": {"origin_choice": 2, "cell": {"a": 3.948, "c": 13.912}, "sites": [["Bi", "2c", 0.25, 0.25, 0.0898], ["Bi", "2c", 0.25, 0.25, 0.6331], ["O", "2a", 0.75, 0.25, 0], ["S", "2c", 0.25, 0.25, 0.3924], ["S", "2c", 0.25, 0.25, 0.813]], "relaxed_in": "r²SCAN+rVV10", "starting_structure": "a calculated one from the Materials Project"}, "ground_state": {"method": "r²SCAN+rVV10", "program": "dft", "energy_above_hull_meV_per_atom": 0, "magnetic_order": "none"}, "notes_on_the_results": {"notes": ["No barrier is given for interstitial Bi, since DFT didn't settle the saddle in 10 steps from the learned potential's structure. The search ran in the learned potential PET-MAD, in a supercell of 80 atoms that repeats every 11.2 Å, with the crystal's lattice held. The interstitial is made by adding Bi³⁺, against a uniform background charge. A real interstitial may take a lower charge than that. As the potential relaxes it in this supercell, without DFT, the interstitial can rest in several forms. Form A is at (0.25, 0.25, 0.23), with 5 S at 2.76 to 2.80 Å and 4 O at 4.03 to 4.06 Å. Form B, which is 0.51 eV higher, is a pair of Bi atoms 2.97 Å apart that share one Bi2 site. Form C, which is 0.59 eV higher, is at (0.25, 0.75, 0.24), with 4 S at 2.63 to 2.80 Å and 1 O at 3.33 Å. In r²SCAN+rVV10, form A is the lowest, and form B is 1.73 eV higher. Energies are counted from the interstitial's lowest form, and the potential's values, in the same supercell, are in brackets. Those, and the lengths of the hops, come from structures that the potential relaxed and DFT didn't. The interstitial's hop calculated in r²SCAN+rVV10 is one from form A to form B, in which 2 atoms move together, by 2.38 and 1.69 Å, with its saddle at 1.11 eV (0.56). DFT's steps broke off before they had settled the saddle at 1.11 eV, so that energy is only the last step's, and is no result. The potential's own energies, on structures that it relaxed and DFT didn't, give 0.56 eV in this supercell. DFT has no energy for the saddle that limits the path, and each figure that it has comes from a run that broke down, so it is no result. The potential's own figures are also in doubt, since the interstitial's forms shift against each other by 0.26 eV between supercells of 80 and 320 atoms. Within one search, any second potential only recalculates the energies, with no atom moved, and its figures aren't given here."]}, "run_times": {"this_calculation": ["The learned potential PET-MAD, relaxations and nudged elastic bands for an interstitial's hops (81 atoms, at least 5 paths, minima and saddles relaxed again with 321 atoms): 26 min on 16 vCPUs (AMD EPYC).", "The learned potential PET-MAD, finite-difference Hessian to precondition DFT's steps, 3 runs (81 atoms): 72 to 73 s each on 4 vCPUs (AMD EPYC), summing to 3.6 min.", "r²SCAN+rVV10 single point, 20 runs (81 atoms, 1 k-point, charged cell): 10 to 21 s each on 16 vCPUs (AMD EPYC), summing to 4.8 min.", "Together these used 8.5 vCPU-hours."]}}